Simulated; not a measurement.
{"formula": "Ag4AuBr5", "space_group": "R3m", "property": "Mössbauer parameters", "of": {"nucleus": "197Au"}, "method": {"name": "r²SCAN+rVV10", "program": "dft", "known_error": "Those of linear gold(I) were 11 to 38% too small, and those of square-planar gold(III) up to 1.9 mm/s off, most of all where the measured one is near zero."}, "notes": ["Spin–orbit coupling is left out, which can move the gradients at and beside Au. In our tests it moved some heavy elements' by next to nothing, and Bi's in Bi₂Se₃ by over half.", "The line was fitted to shifts from −1.47 to +2.45 mm/s, so one outside that range may be further off.", "The remaining notes are on the crystal's structure and ground state.", "The ground state's two gaps alone don't show whether spin–orbit coupling has inverted the bands.", "r²SCAN+rVV10 puts Cu's and Ag's filled d levels too high, so such a compound's gap is typically 1 to 2 eV too narrow, and can close.", "With spin–orbit coupling a gap in r²SCAN+rVV10 is usually too narrow, unless the bands are inverted, so it needn't be nearer the real one than the gap without."], "values": {"sites": {"Au": {"isomer_shift_mm_per_s": null, "quadrupole_splitting_mm_per_s": 1.3, "Vzz_1e21_V_per_m2": 12.2, "asymmetry": 0, "Vzz_axis": "along c"}}}, "structure": {"cell": {"a": 4.483, "c": 49.907}, "sites": [["Ag", "3a", 0, 0, 0], ["Ag", "3a", 0, 0, 0.1984], ["Ag", "3a", 0, 0, 0.4003], ["Ag", "3a", 0, 0, 0.5991], ["Au", "3a", 0, 0, 0.7938], ["Br", "3a", 0, 0, 0.0553], ["Br", "3a", 0, 0, 0.2536], ["Br", "3a", 0, 0, 0.4559], ["Br", "3a", 0, 0, 0.6544], ["Br", "3a", 0, 0, 0.8524]], "relaxed_in": "r²SCAN+rVV10", "starting_structure": "a calculated one from the Alexandria database"}, "ground_state": {"method": "r²SCAN+rVV10", "program": "dft", "energy_above_hull_meV_per_atom": 136, "magnetic_order": "none"}, "notes_on_the_results": {"notes": ["The parameters are for atoms at rest. Velocities are for the γ ray of 77.3 keV. The splitting has the sign of eQVzz, for the ground level's tabulated quadrupole moment Q of +547 mb (Stone, IAEA, INDC(NDS)-0833, 2021).", "At Au the isomer shift comes out as −4.17 mm/s.", "By Löwdin's projections in the DFT code, Au's d orbitals hold 9.88 electrons, and dxy + dx²−y² − (dxz + dyz)/2 − dz² is −0.02, with z along the axis of Vzz. These counts move charge from anions to cations, so they compare only between sites with like neighbours, and to about 0.03 electron. A positive imbalance makes Vzz more positive, but uneven p orbitals, which aren't counted, often outweigh it.", "The isomer shift is against a source in Pt, from the density at the nucleus by a straight line that is fitted to the measured shifts of 12 sites. It misses those by nearly a fifth of their range, so the shift isn't given as a value."]}, "run_times": {"this_property": ["r²SCAN+rVV10 single point with electric field gradients (10 atoms, 169 k-points): 28 s on 4 vCPUs (Intel Xeon).", "r²SCAN+rVV10 single point (10 atoms, 169 k-points): 76 s on 4 vCPUs (Intel Xeon).", "Together these used 6.9 vCPU-minutes."]}}